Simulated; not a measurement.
{"formula": "MnV5O12", "space_group": "C2", "property": "band gap and magnetic moments under pressure", "method": {"name": "r²SCAN+U (U = 1.7 eV on Mn and 1 eV on V), from cells of slightly less and more volume with the shape and atoms relaxed, at 0 K", "program": "dft", "known_error": "In our tests of r²SCAN on nine mostly stiff crystals without moments, the gap's dE/d ln V was on average 1.0 eV from the measured one and its dE/dP 7 meV per GPa, though a soft crystal's error per GPa can be many times that, and those tests say nothing of a magnet's slopes."}, "notes": ["The remaining notes are on the crystal's structure and ground state.", "In our tests on oxides, the gap in r²SCAN with a U missed measured ones by 0.5 eV on average, and was about as often too wide as too narrow.", "r²SCAN+U can choose the wrong magnetic order, or give one to a crystal that really has none."], "values": {"gap_slope_with_pressure_meV_per_GPa": -30.2, "gap_slope_with_log_volume_eV": 1.93, "least_direct_gap_slope_with_log_volume_eV": 1.52, "log_moment_slope_with_log_volume": -0.12, "hydrostatic_bulk_modulus_GPa": 63.9}, "structure": {"cell": {"a": 10.031, "b": 9.048, "c": 5.798, "beta": 110.53}, "sites": [["Mn", "2a", 0, -0.0004, 0], ["V", "2b", 0, 0.8233, 0.5], ["V", "4c", 0.2002, 0.4991, 0.4878], ["V", "4c", 0.2039, 0.3204, 0.9957], ["O", "4c", 0.1157, 0.8369, 0.8742], ["O", "4c", 0.1185, 0.9878, 0.4044], ["O", "4c", 0.134, 0.4177, 0.1924], ["O", "4c", 0.1391, 0.671, 0.4728], ["O", "4c", 0.1432, 0.3972, 0.6974], ["O", "4c", 0.1539, 0.1462, 0.9825]], "relaxed_in": "r²SCAN+U (U = 1.7 eV on Mn and 1 eV on V)", "starting_structure": "a calculated one from the Alexandria database"}, "ground_state": {"method": "r²SCAN+U", "program": "dft", "energy_above_hull_meV_per_atom": 40, "band_gap_eV": 0.35, "magnetic_order": "ferromagnetic"}, "notes_on_the_results": {"notes": ["With 1% less and more volume (steps of 0.01 in ln V), and the shape and atoms relaxed, in the same magnetic order, the pressure changes by +0.65 and −0.62 GPa, which is a bulk modulus of 63.9 GPa. Each 1% of volume changes a by 0.26%, b by 0.42% and c by 0.29%, and the angles too.", "The r²SCAN+U gap changes by −18 meV when squeezed and by +20 meV when stretched, so dE/d ln V is 1.93 eV and dE/dP is −30.2 meV per GPa.", "The least direct gap changes by −14 meV when squeezed and by +16 meV when stretched, so its dE/d ln V is 1.52 eV and its dE/dP is −23.9 meV per GPa.", "The integral of the spin density's size, which is 0.49 μB per atom, changes by +0.11% when squeezed and by −0.12% when stretched, so d ln m/d ln V is −0.12. The net moment doesn't change."]}, "run_times": {"this_property": ["r²SCAN+U relaxation in a fixed cell, 9 runs (18 atoms, 168 k-points, spin-polarised): from 38 s (1 step) to 99 s (6 steps) on 16 vCPUs (AMD EPYC), summing to 9.2 min.", "r²SCAN+U single point with band energies, 3 runs (18 atoms, 168 k-points, spin-polarised): from 34 s to 41 s (both of those: bands at 62 k-points) on 16 vCPUs (AMD EPYC), summing to 1.9 min.", "Together these used 3.0 vCPU-hours."]}}